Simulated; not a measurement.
{"formula": "FrY3F10", "space_group": "Fm-3m", "property": "refractive index and optical absorption", "method": {"name": "r²SCAN by independent particles, moved to HSE06's gap, without excitons, local fields, phonons or spin–orbit coupling", "program": "dft", "known_error": "In our tests on 54 crystals with direct gaps over 1.2 eV, it missed the refractive index measured below the gap by 3% on average, while Abbe numbers were about a quarter too high, and absorption near the edge was often only half the measured."}, "notes": ["The onsets rest on HSE06's gap, which is too narrow in such halides, and leave out excitons, which lower a real edge and so take back part of that error. In our tests on five, that gap lay from 1.5 eV under the measured edge of absorption to 0.3 above it.", "The remaining notes are on the crystal's structure and ground state.", "Nearly all the compounds of Fr from which the hull is built are copies of like elements' compounds, so a missing competing phase is likelier than usual.", "The gap of a halide in r²SCAN is typically 25 to 35% too narrow, by our tests.", "With spin–orbit coupling a gap in r²SCAN is usually too narrow, so it needn't be nearer the real one than the gap without."], "caution": "Some of these results are doubtful; see the notes after them.", "structure": {"cell": {"a": 11.733}, "sites": [["Fr", "8c", 0.25, 0.25, 0.25], ["Y", "24e", 0.2598, 0, 0], ["F", "32f", 0.3924, 0.3924, 0.3924], ["F", "48h", 0, 0.1638, 0.1638]], "relaxed_in": "r²SCAN", "starting_structure": "a guess, made by putting other elements into another crystal's structure, with its cell estimated from like compounds, by learned potentials and a fit to DFT's volumes"}, "values": {"refractive_index_at_long_wavelengths": 1.57, "electronic_permittivity": 2.46, "refractive_index_at_589_nm": 1.58, "abbe_number": 94, "onset_of_direct_absorption_at_1_per_μm_eV": 9.21, "onset_above_band_gap_eV": 0.07, "onset_of_direct_absorption_at_10_per_μm_eV": 10.09, "direct_absorption_at_589_nm_per_μm": 0, "efficiency_of_an_ideal_solar_cell_0.5_μm_thick_by_direct_absorption_percent": 0.0}, "ground_state": {"method": "r²SCAN", "program": "dft", "energy_above_hull_meV_per_atom": 0, "magnetic_order": "none"}, "notes_on_the_results": {"notes": ["Every transition is moved up by 1.35 eV, which makes the least direct gap 9.21 eV, as in HSE06. The band gap in HSE06 is 9.14 eV, and without phonons nothing is absorbed between the two.", "The transition across r²SCAN's least direct gap, at Γ, is allowed: its Kane energy 2|p|²/m is 2.97 eV, as a mean over polarisations. That is summed over the 3 transitions within about 0.03 eV of the lowest.", "Up to 16 eV, the mean ε₂, smoothed by 0.1 eV, has peaks of 3.4 at 11.6 eV, 4.8 at 12.8 eV and 3.9 at 13.8 eV.", "Spin–orbit coupling, which is left out, narrows the least direct gap by 0.71 eV, and may move the onsets by as much."]}, "run_times": {"this_property": ["HSE06 single point with band energies (28 atoms, 16 k-points, bands at 3 k-points): 16 s on 32 vCPUs (Intel Xeon).", "r²SCAN single point with independent-particle optics, 2 runs (28 atoms, 4×4×4 k-mesh): 65 s (1 k-point for the optics, 99 empty bands) and 13 min (134 empty bands, k·p interpolation between the k-points) on 4 vCPUs (Intel Xeon).", "Together these used 65 vCPU-minutes."]}}